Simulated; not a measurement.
{"formula": "Co(SO4)2", "space_group": "C2/m", "property": "magnetocrystalline anisotropy and orbital moments", "method": {"name": "r²SCAN with spin–orbit coupling, by second variation with a local stand-in for r²SCAN's exchange–correlation kernel in the spins' response", "program": "dft", "known_error": "Our tests hardly cover such a crystal, and so don't give its error."}, "notes": ["In the calculated order, spins are opposed in all of the Co–Co pairs at 4.43 Å and in none at 5.65 Å. The real crystal's pattern can be another.", "Spin–orbit coupling is added to the collinear state by second variation. In r²SCAN the spin moments within atomic spheres are Co ±0.84 μB. This calculation leaves out the U, so its moments and gap differ from the ground state's. Without spin–orbit coupling, and on a rough k-mesh, the gap is about 0.9 eV.", "Orbital moments are means over a site's atoms, within atomic spheres, in second variation, and positive where parallel to the atom's spin.", "The finest k-mesh has 504 points, with 150 empty bands and a smearing of 0.05 eV.", "The anisotropy is for 0 K, and includes the dipolar energy. We haven't tested the orbital moments against measurements.", "The remaining notes are on the crystal's structure and ground state.", "In our tests on oxides, the gap in r²SCAN with a U missed measured ones by 0.5 eV on average, and was about as often too wide as too narrow.", "r²SCAN+U+rVV10 can choose the wrong magnetic order, or give one to a crystal that really has none."], "caution": "Some of these results are doubtful; see the notes after them.", "values": {"anisotropy_constant_MJ_per_m3": 0.2, "anisotropy_energy_meV_per_magnetic_atom": 0.17, "easy_axis": "[1 0 −0.47]", "hard_axis": "[0.18 0 1]", "direction_is_clear_of_the_known_error": null, "orbital_moments_μB": {"spins along [1 0 −0.47]": {"Co": 0.039}, "spins along b": {"Co": 0.016}}}, "structure": {"cell": {"a": 9.057, "b": 6.749, "c": 4.431, "beta": 99.01}, "sites": [["Co", "2a", 0, 0, 0], ["S", "4i", 0.195, 0, 0.6532], ["O", "4i", 0.1683, 0, 0.3095], ["O", "4i", 0.3521, 0, 0.7473], ["O", "8j", 0.1101, 0.1693, 0.7747]], "relaxed_in": "r²SCAN+U+rVV10 (U = 2.3 eV on Co)", "starting_structure": "a calculated one from the Alexandria database"}, "ground_state": {"method": "r²SCAN+U+rVV10", "program": "dft", "energy_above_hull_meV_per_atom": 150, "magnetic_order": "antiferromagnetic"}, "notes_on_the_results": {"notes": ["These values may be far off, even in sign, since it is an insulator whose Co has 3 of one spin's d orbitals, and 2 of the other's, over 80% full.", "The easiest direction comes out as [1 0 −0.47]. Spins along b cost 0.167 meV per magnetic atom more, and along [0.18 0 1], the hardest, 0.342. The barrier between the first two is K = 0.200 MJ/m³. In our tests on insulators semilocal functionals have missed by as much as this K, so which direction is easiest is in some doubt.", "In meV per magnetic atom, the energy along b less that along [1 0 −0.47] is made of +0.167 from spin–orbit coupling in second variation and +0.000 from the dipolar fields of every atom's moment, an anion's too (without a sample's shape). Half the change in each element's spin–orbit energy is Co +0.175, S +0.000, O −0.006. That splits what two elements cause together equally between them, and would add up to the first part if second order were exact.", "The DFT code's own check of how the spins respond is poor here, so second variation may be far off a self-consistent result.", "The remaining notes are on the crystal's structure and ground state.", "The crystal's relaxation moved far from the starting structure."]}, "run_times": {"this_property": ["r²SCAN single point with force-theorem magnetic anisotropy, 4 runs (22 atoms, spin-polarised): from 27 s (32 k-points) to 2.0 min (63 k-points, 504-point k-mesh for the non-self-consistent bands) on 16 vCPUs (AMD EPYC), summing to 3.5 min.", "r²SCAN single point with force-theorem magnetic anisotropy, stopped by an error, 6 runs (22 atoms, 63 k-points, spin-polarised): from 41 s to 3.0 min (504-point k-mesh for the non-self-consistent bands) on 16 vCPUs (AMD EPYC), summing to 9.2 min.", "pymatgen, Ewald sums of magnetic dipoles: 1 s on 4 vCPUs (AMD EPYC).", "Together these used 3.4 vCPU-hours."]}}